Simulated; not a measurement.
{"formula": "CaNi3", "space_group": "R-3m", "property": "magnetic ground state among collinear orders", "method": {"name": "r²SCAN", "program": "dft", "known_error": "On metals of V to Ni other than oxides and halides in our tests, it told rightly whether a magnet has a net moment or is an antiferromagnet in 82 of 96, made strong magnets' net moments 14% too large on average, and gave moments to 13 of 22 that have no magnetic order. Its competing phases and elements may have used any of our builds. Put on one zero, their energies agreed within 0.13 meV per atom in nine of ten, but about one magnetic run in fifty ended in another state."}, "notes": ["The moments are spins alone, and a site's is that within a sphere whose radius is about 0.4 of its atom's shortest bond.", "A label such as Ca1 counts that element's sites, in the structure's order.", "Moments that are too large can reverse the polarisation's sign, as they do in iron.", "In our tests r²SCAN made most magnetic metals' net moments too large, a few by over half. A weak moment can be several times too large, and even a large one may not be real."], "caution": "Some of these results are doubtful; see the notes after them.", "structure": {"cell": {"a": 4.95, "c": 24.049}, "sites": [["Ca", "3a", 0, 0, 0], ["Ca", "6c", 0, 0, 0.1402], ["Ni", "3b", 0, 0, 0.5], ["Ni", "6c", 0, 0, 0.3322], ["Ni", "18h", 0.1654, 0.8346, 0.4137]], "relaxed_in": "r²SCAN", "starting_structure": "a calculated one from the Materials Project"}, "values": {"magnetic_order": "ferromagnetic", "kind_of_order_is_decided_in_this_method": false, "net_moment_μB_per_formula_unit": 1.05, "magnetisation_T": 0.22, "site_moments_μB": {"Ca1": -0.04, "Ca2": -0.06, "Ni1": 0.3, "Ni2": 0.51, "Ni3": 0.44}, "spin_polarisation_at_fermi_level_percent": -53, "list_of_orders": [{"order": "parallel spins", "energy_meV_per_magnetic_atom": 0}, {"order": "spins opposed in none of the Ni2–Ni3 pairs at 2.39 Å, none at 2.42 Å, none of the Ni3–Ni3 pairs at 3.86 Å and all at 4.39 Å (0.4 μB on only 8/9 of the Ni)", "energy_meV_per_magnetic_atom": 2.0}, {"order": "spins opposed in all of the Ni3–Ni3 pairs at 3.86 Å and none at 4.39 Å (0.4 μB on only 7/9 of the Ni)", "energy_meV_per_magnetic_atom": 15.9}]}, "measured": ["Measurements find no magnetic order, down to 2 K, from magnetisation and heat capacity, on a single crystal (though nearly ferromagnetic; Jesche et al., arXiv:1204.6355, 2012)."], "ground_state": {"method": "r²SCAN", "program": "dft", "energy_above_hull_meV_per_atom": 0}, "notes_on_the_results": {"notes": ["By their coarse meshes of k-points, the list's energies can be several meV off.", "The polarisation is averaged over about 0.1 eV, and is negative since it favours the minority spin.", "The magnetic order is undecided, since the lowest states are too close to rank with confidence. One of them has opposed spins and no net moment, and the values are for another.", "This is the lowest state found from 15 collinear starts. The list's distances and energies, per Ni, are from rougher runs with fewer k-points, on the structure relaxed from parallel spins. With the full k-points, and relaxed only where that promised a gain, the best other state lies 2.5 meV per Ni higher. The list leaves out further states, from +18.2 up."]}}